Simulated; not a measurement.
{"formula": "La2Ag2SnSi", "space_group": "P3m1", "property": "relaxed structure and formation energy", "method": {"name": "r²SCAN", "program": "dft", "known_error": "On alloys and other crystals with few anions or none in our tests, it missed measured formation enthalpies by 0.05 eV per atom and volumes by 1.5% on average. Its competing phases and elements may have used any of our builds. Put on one zero, their energies agreed within 0.13 meV per atom in nine of ten, but about one magnetic run in fifty ended in another state."}, "notes": ["The values with spin–orbit coupling rest on a further run, with no atom moved. All the others leave it out.", "The hull is built from a list of measured and predicted phases of these elements, in the same method. Most of those were relaxed by a learned potential and then loosely by DFT, which in a few left the potential's cell as it was.", "In our tests the cohesive energies of 22 transition metals missed by 0.4 eV per atom on average, and a compound carries its elements' errors in proportion.", "The states at the Fermi level are averaged over about 0.1 eV.", "A label such as La1 counts that element's sites, in the structure's order.", "The formation energy is relative to double hcp La, fcc Ag, grey Sn and diamond Si.", "Our list of phases has no other structure of this formula, so none was compared.", "r²SCAN puts grey tin, the reference for Sn, about 0.1 eV per atom too far below white tin, the metal (against the real difference in Mehl et al., arXiv:2010.07168). So a metal's formation energy can be about 0.1 eV too high for each Sn atom, as our fit to measured intermetallics also finds, with a wide scatter. That changes its energy above the hull only where elemental Sn is a competing phase."], "values": {"formation_energy_eV_per_atom": -0.641, "energy_above_hull_meV_per_atom": 31, "cohesive_energy_eV_per_atom": 4.23, "band_gap_eV": 0.0, "states_at_fermi_level_per_eV_per_atom": 0.11, "unenhanced_sommerfeld_coefficient_mJ_per_K2_per_mol_of_atoms": 0.26, "density_g_per_cm3": 7.0, "volume_Å3_per_atom": 25.32, "magnetic_order": "none", "formation_energy_with_spin_orbit_eV_per_atom": -0.643, "band_gap_with_spin_orbit_eV": 0.0, "states_at_fermi_level_with_spin_orbit_per_eV_per_atom": 0.11, "dimensions_of_bonding": 3, "is_polar": true, "nearest_neighbours_Å": {"Ag–Si": 2.71, "Ag–Sn": 2.72, "La–Si": 3.19, "La–Ag": 3.27}, "neighbours": {"La1": "6 Ag (3 at 3.27 and 3 at 3.55 Å), 3 Sn at 3.28 Å, 3 Si at 3.46 Å and 1 La at 3.91 Å", "La2": "3 Si at 3.19 Å, 6 Ag (3 at 3.28 and 3 at 3.38 Å), 3 Sn at 3.54 Å and 1 La at 3.91 Å", "Ag1": "3 Si at 2.71 Å and 6 La (3 at 3.27 and 3 at 3.38 Å)", "Ag2": "3 Sn at 2.72 Å and 6 La (3 at 3.28 and 3 at 3.55 Å)", "Sn": "3 Ag at 2.72 Å and 6 La (3 at 3.28 and 3 at 3.54 Å)", "Si": "3 Ag at 2.71 Å and 6 La (3 at 3.19 and 3 at 3.46 Å)"}, "lowest_mixture_of_other_formulas": [{"formula": "LaAgSi", "space_group": "P6_3/mmc", "share_of_atoms": 0.5, "formation_energy_eV_per_atom": -0.622, "structure_is_by_analogy": true}, {"formula": "LaAgSn", "space_group": "P6_3mc", "share_of_atoms": 0.5, "formation_energy_eV_per_atom": -0.722, "structure_is_by_analogy": true}], "energy_above_that_mixture_meV_per_atom": 31}, "structure": {"cell": {"a": 4.653, "c": 8.102}, "sites": [["La", "1a", 0, 0, 0], ["La", "1a", 0, 0, 0.4822], ["Ag", "1b", "1/3", "2/3", 0.2293], ["Ag", "1c", "2/3", "1/3", 0.7137], ["Sn", "1b", "1/3", "2/3", 0.7669], ["Si", "1c", "2/3", "1/3", 0.269]], "relaxed_in": "r²SCAN", "before_relaxation": {"source": "a calculated one from the Open Quantum Materials Database", "space_group": "P3m1", "cell": {"a": 4.666, "c": 7.898}, "sites": [["La", "1a", 0, 0, 0], ["La", "1a", 0, 0, 0.4812], ["Ag", "1b", "1/3", "2/3", 0.224], ["Ag", "1c", "2/3", "1/3", 0.7072], ["Sn", "1b", "1/3", "2/3", 0.7703], ["Si", "1c", "2/3", "1/3", 0.274]]}}, "notes_on_the_results": {"notes": ["DFT reaches this structure both by itself and after a learned potential has taken the relaxation's first steps. No distortion of lower symmetry was looked for, except any that an order of spins or orbitals brings, so the crystal may be unstable against one.", "No lower state came from starting with parallel spins.", "It has no gap, as the valence and conduction bands overlap, by at least 0.43 eV.", "With spin–orbit coupling it has no gap, as the valence and conduction bands overlap by at least 0.44 eV. Without it there is none, as they overlap by at least 0.43 eV. The two overlaps come from different k-points, so a change in them needn't all be the coupling's."]}, "run_times": {"relaxation_and_ground_state": ["The learned potential PET-MAD, first guess at the structure, which DFT may not use (6 atoms): 9 s on 4 vCPUs (AMD EPYC).", "r²SCAN single point, 6 runs (6 atoms): from 9 s (243 k-points, light settings) to 16 s (648 k-points) on 4 vCPUs (AMD EPYC), summing to 76 s.", "r²SCAN relaxation, 2 runs (6 atoms): 17 s (144 k-points, 6 steps) and 29 s (320 k-points, 7 steps) on 4 vCPUs (AMD EPYC).", "r²SCAN single point with band energies, 2 runs (6 atoms, 375 k-points): 12 s (bands at 19 k-points) and 29 s (bands at 161 k-points) on 4 vCPUs (AMD EPYC).", "r²SCAN single point with band energies (6 atoms, 375 k-points, bands at 627 k-points): 14 s on 16 vCPUs (AMD EPYC).", "r²SCAN single point with density of states (6 atoms, 196 k-points, 1,568-point k-mesh for the density of states): 17 s on 4 vCPUs (AMD EPYC).", "r²SCAN+SOC single point with density of states (6 atoms, 196 k-points, 1,568-point k-mesh for the density of states): 19 s on 16 vCPUs (AMD EPYC).", "r²SCAN+SOC single point with band energies (6 atoms, 196 k-points, bands at 11 k-points): 12 s on 16 vCPUs (AMD EPYC).", "Together these used 25 vCPU-minutes."]}}